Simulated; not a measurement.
{"formula": "MgCdSi2As4", "space_group": "I-4", "property": "point defect", "of": {"defect": "Li on Mg's site"}, "method": {"name": "r²SCAN supercell at one k-point, searched from several starting structures in PBEsol, corrected for its size, and set against HSE06's band edges", "program": "VASP 6.6.1, with our DFT code for the band edges and the permittivity, and pydefect 0.10.1 for the correction", "known_error": "Twenty-four acceptors' levels were 0.26 eV from measured ones on average, and mostly too deep; formation energies were 0.5 eV off for Schottky and Frenkel pairs, nearly all in halides, and a like calculation of neutral oxygen vacancies was 0.8 eV off."}, "notes": ["Charges from +1 to −1 were calculated, in a supercell of 48 atoms whose images lie 10.8 Å apart. There, at one mean-value k-point, away from Γ, VASP relaxed eight defect structures with PBEsol, and then, with r²SCAN, the best at each charge that the defect held. A relaxation stops, often at its first step in the second functional, once it is predicted to gain under 4 meV more in the first or 8 meV in the second, and that gain is counted. One that runs out of steps may have up to 50 meV left. The size correction (after Kumagai and Oba) uses a static permittivity of 12.0 to 12.3 by axis.", "Only the nearest neighbours are listed, so longer bonds may be left out.", "The remaining notes are on the crystal's structure and ground state.", "The gap in r²SCAN is typically 20 to 30% too narrow, by our tests."], "caution": "Some of these results are doubtful; see the notes after them.", "structure": {"cell": {"a": 5.913, "c": 10.823}, "sites": [["Mg", "2a", 0, 0, 0], ["Cd", "2c", 0, 0.5, 0.25], ["Si", "2b", 0, 0, 0.5], ["Si", "2d", 0, 0.5, 0.75], ["As", "8g", 0.2114, 0.2535, 0.6229]], "relaxed_in": "r²SCAN", "starting_structure": "a calculated one from the Open Quantum Materials Database"}, "values": {"host_band_gap_eV": 1.88, "stable_charges": [0, -1], "transition_levels": [{"charges": "0/-1", "above_valence_band_eV": 0.03, "below_conduction_band_eV": 1.85, "kind": "shallow acceptor"}], "formation_energy_with_fermi_level_at_valence_band_top_eV": {"0": 1.06, "-1": 1.09}, "formation_energy_with_fermi_level_in_mid_gap_eV": 0.15, "growth_for_these_energies": {"favours_the_defect": "most", "chemical_potentials_from_elements_at_0_K_eV": {"Li": -1.23, "Mg": -1.36}, "in_equilibrium_with": ["solid CdSiAs₂ from the Materials Project", "solid SiAs (structure by analogy)", "solid SiAs₂ from the Materials Project", "solid LiMgAs from the Materials Project"]}}, "ground_state": {"method": "r²SCAN", "program": "our DFT code", "energy_above_hull_meV_per_atom": 0, "magnetic_order": "none"}, "notes_on_the_results": {"notes": ["Aligned by the mean electrostatic potential, HSE06's valence-band top lies 0.21 eV below r²SCAN's, and its conduction-band bottom 0.10 eV above r²SCAN's, whose gap is 1.57 eV with the supercell's settings. Unless it is said below, a deep level stays put while those edges move, so its depth changes by that edge's shift.", "The level (0/−1) is shallow: no deeper state of its hole was found by a search that began in PBEsol, and a hydrogen-like model with a calculated band mass of 0.36 free-electron masses binds it by roughly 0.033 eV.", "At a charge of −1, it has 4 As at 2.50 Å, where Mg had 4 As at 2.61 Å.", "With the Fermi level at the valence-band top, the formation energy is 1.43 eV at a charge of +1. By these runs that charge is never stable, and in a larger cell the defect may not keep it.", "With the Fermi level less than 0.79 eV below the conduction-band bottom its energy is below zero, so it would form until it had pushed the Fermi level back."]}, "run_times": {"this_property": ["Our DFT code, r²SCAN single point (8 atoms, 4×4×4 k-mesh): 8 s on 4 vCPUs (Intel Xeon 6975P-C).", "Our DFT code, HSE06 single point with band energies (8 atoms, 4×4×4 k-mesh, bands at 4 k-points): 51 s on 16 vCPUs (Intel Xeon).", "Our DFT code, r²SCAN single point with band energies (8 atoms, 5×5×5 k-mesh, bands at 4 k-points): 10 s on 4 vCPUs (Intel Xeon Platinum 8259CL).", "Our DFT code, r²SCAN DFPT Γ-point phonons, permittivity and Born charges with their ground state (8 atoms, 75 k-points, 7×7×7 k-mesh for the density and further k-points of its own for the field's response): 2.8 min on 4 vCPUs (Intel Xeon 6975P-C).", "pydefect, finite-size charge corrections, 9 runs: 2 to 3 s each on 4 vCPUs, summing to 21 s.", "Its runs, timed or not, include those on the perfect crystal, and any on an element, but not those behind its hull of competing phases."]}}